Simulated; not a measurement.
{"formula": "Ca5NbN5", "space_group": "Cm", "property": "Bader charges", "method": {"name": "r²SCAN, with Bader's analysis of the density", "program": "our DFT code", "known_error": "In our tests on over 100 crystals, our DFT code's and VASP's mean charges of an element differed by 0.01 e in the median, and by about 0.3 e at most, in perchlorates, where our DFT code's match a calculation with all the electrons."}, "notes": ["Sites are numbered by element in the order of the structure's list, and are given only where an element's atoms differ by 0.05 e or more.", "A Bader charge is not an oxidation state: in a salt it's usually smaller, and in an alloy it also counts how the atoms share the space.", "Our own script averages the atoms' charges, and gives any maximum of the density on a bond between two like atoms of a non-metal or metalloid to those atoms."], "values": {"mean_charges_e": {"Ca": 1.43, "Nb": 2.16, "N": -1.87}, "charges_of_unlike_sites_e": {"Ca1": 1.44, "Ca2": 1.41, "Ca3": 1.45, "Ca4": 1.45, "Ca5": 1.46, "Ca6": 1.39, "Ca7": 1.44, "N1": -1.98, "N2": -2.07, "N3": -1.78, "N4": -1.83, "N5": -1.85, "N6": -1.8, "N7": -1.86, "N8": -1.81}, "mean_basin_volumes_Å3": {"Ca": 13.5, "Nb": 12.6, "N": 19.9}}, "structure": {"cell": {"a": 11.963, "b": 6.936, "c": 8.788, "beta": 100.24}, "sites": [["Ca", "2a", 0, 0, 0], ["Ca", "2a", 0.0966, 0, 0.6746], ["Ca", "2a", 0.3665, 0, 0.3343], ["Ca", "2a", 0.5064, 0, 0.0434], ["Ca", "4b", 0.1226, 0.2413, 0.3493], ["Ca", "4b", 0.2376, 0.2552, 0.0173], ["Ca", "4b", 0.3622, 0.261, 0.6572], ["Nb", "2a", 0.6081, 0, 0.7299], ["Nb", "2a", 0.871, 0, 0.2797], ["N", "2a", 0.1835, 0, 0.1551], ["N", "2a", 0.2468, 0, 0.541], ["N", "2a", 0.5573, 0, 0.5103], ["N", "2a", 0.7035, 0, 0.2029], ["N", "2a", 0.7745, 0, 0.8067], ["N", "2a", 0.9256, 0, 0.4987], ["N", "4b", 0.0487, 0.2764, 0.833], ["N", "4b", 0.4276, 0.2741, 0.1816]], "relaxed_in": "r²SCAN", "starting_structure": "a calculated one from the Materials Project"}, "ground_state": {"method": "r²SCAN", "program": "our DFT code", "energy_above_hull_meV_per_atom": 18, "magnetic_order": "none"}, "notes_on_the_results": {"notes": ["The remaining notes are on the crystal's structure and ground state.", "The crystal lies 18 meV per atom above another structure of this formula, one built by analogy with a form of Sr₅NbN₅, in space group Pbcm.", "At its size, the gap in r²SCAN is typically 20 to 40% too narrow, by our tests, and can be under half the real one."]}, "run_times": {"this_property": ["Our DFT code, r²SCAN single point with Bader charges (22 atoms, 128 k-points): 18 s on 16 vCPUs (AMD EPYC)."]}}